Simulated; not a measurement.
{"formula": "Ba2Ca2Zn", "space_group": "I4/mmm", "property": "optical response and colour of a metal", "method": {"name": "r²SCAN", "program": "dft", "known_error": "In our tests on 21 metals, its reflectance near 633 nm missed the measured one by 4 percentage points in the median, but by 19 to 28 in copper, TiN and AuAl₂, and in an earlier test by 38 in VN."}, "notes": ["The spectrum is that of independent particles, without local fields or spin–orbit coupling. The free electrons' damping isn't calculated, but taken as 0.1 eV. The transitions between bands are smeared by 0.1 eV, and their lifetimes, which would smooth peaks and dips, are left out.", "A reflectance is a flat surface's at normal incidence, and the colour is that of its mirror reflection in daylight. They and ε are means over polarisations. The film is free-standing and has that mean ε, and the sunlight is AM1.5G. The sphere is far smaller than the wavelength, and a value for a range is a mean over photon energy. The dip is the lowest clear local minimum from 390 to 750 nm, and its place is only rough.", "These are the figures of the magnetic order that is given, and can change much with that order. The plasma energy and colour can be far off if the moments are false.", "The lowest plasmon is taken as the first energy at which ε₁ rises through zero with an ε₂ under 2, or under 5 if that zero is sharp. The strongest peak of energy loss can lie far higher."], "caution": "The crystal's structure or ground state is in some doubt; see the notes after the results.", "structure": {"cell": {"a": 4.102, "c": 26.037}, "sites": [["Ba", "4e", 0, 0, 0.4263], ["Ca", "4e", 0, 0, 0.1991], ["Zn", "2a", 0, 0, 0]], "relaxed_in": "r²SCAN", "starting_structure": "a calculated one from the Alexandria database"}, "values": {"unscreened_plasma_energy_of_free_electrons_eV": 2.9, "least_unscreened_plasma_energy_over_polarisations_eV": 1.99, "polarisation_of_plasmon_and_onset": "across c", "lowest_plasmon_eV": 7.81, "interband_onset_eV": null, "reflectance_percent": {"450 nm": 49, "550 nm": 58, "633 nm": 66, "650 nm": 66}, "permittivity_at_633_nm": {"ε1": -7.5, "ε2": 6.9}, "dip_in_reflectance": {"wavelength_nm": 480, "reflectance_percent": 43}, "interband_ε2": {"0.5 eV": 43, "0.75 eV": 37, "1 eV": 31, "1.25 eV": 22, "1.5 eV": 13, "2 eV": 6.4, "3 eV": 3.5, "5 eV": 3.5}, "plasmonic_quality_−ε1/ε2_at_633_nm": 1.1, "colour_CIELAB": {"L*": 81, "a*": 5, "b*": 10, "C*": 11}, "sunlight_absorbed_by_an_opaque_piece_percent": 38, "daylight_through_a_10_nm_film_percent": 55, "width_of_hyperbolic_range_eV": 0.0, "absorption_of_a_small_sphere_in_water_um2_per_um3": {"400 to 700 nm": 50, "700 to 1350 nm": 7.2}, "mean_interband_ε2_from_800_to_2500_nm": 29}, "ground_state": {"method": "r²SCAN", "program": "dft", "energy_above_hull_meV_per_atom": 28, "magnetic_order": "ferromagnetic", "kind_of_order_is_decided_in_this_method": false}, "notes_on_the_results": {"notes": ["The free electrons' plasma energy is 2.90 eV (3.3 across c and 2.0 along c). The plasmon is given for light polarised across c, where the crystal conducts best. That polarisation's ε₁ first rises through zero at 3.92 eV, but with an ε₂ of 2.9 that is too damped to count as a plasmon. With such a loss a zero counts only if its width is under a fifth of its energy, and this one's width is 3.58 eV. The lowest zero that is sharp, or has little loss, is the plasmon at 7.81 eV. By axis, the lowest plasmons are: 7.81 eV (a zero at 3.92 eV is too damped) across c and 3.71 eV (a zero at 0.23 eV is too damped) along c.", "Up to 8 eV, the mean ε₂ of the transitions between bands has a local peak of 3.6 at 4.4 eV. For light polarised across c, the ε₂ of the transitions between bands is already over 1 at 0.3 eV, the lowest energy that is looked at, so no onset is given. A clear window, in which it stays under 1 just above the plasmon, is looked for only where the plasmon lies under 5 eV.", "At 633 nm, depending on the polarisation, it reflects 65% across c and 67% along c, a contrast of 2 points.", "Between 0.5 and 5 eV, a small sphere of it in water absorbs with its most prominent peak at 3.10 eV, where its cross-section for each volume is 104 μm² per μm³ and ε is −2.5 + 2.8i for the polarisation that absorbs most. The sphere's plasmon needs ε₁ near −3.5 and a small ε₂.", "From 0.3 eV, the lowest energy that is looked at, to 0.69 eV, ε₁ is negative for one polarisation and positive for another, and that is the widest of several such stretches. But to count as hyperbolic it has to be larger in size than ε₂ in both, and no such range is 0.05 eV wide. Within that stretch it comes nearest at 0.39 eV, where ε is −54 + 62i across c and 22 + 55i along c.", "The remaining notes are on the crystal's structure and ground state.", "The magnetic order is undecided, since no order with opposed spins was tried. DFT often gives a metal weak moments that the real one lacks, so this one's may not be real."]}, "run_times": {"this_property": ["r²SCAN single point with independent-particle optics (5 atoms, 400 k-points, 100-point k-mesh for the optics, 105 bands, k·p interpolation between the k-points, spin-polarised): 1.9 min on 4 vCPUs (AMD EPYC)."]}}